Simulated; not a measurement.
{"material": "amorphous SiO₂/largely crystalline HfO₂ with an oxide layer of 75% Dy and 25% Sn", "family": "dipole layers between amorphous silica and largely crystalline hafnia", "design": {"dopant": "Dy", "codopant": "Sn", "share": 25}, "added_cations_1e14_per_cm2": {"Dy": 5.44, "Sn": 1.81}, "method": "Learned potentials made this structure. NEP89 quenched the two films, and PET-MAD relaxed them, and then, with every mass set to 25 u, melted the middle of the stack at 5000 K, held it at 3200 K for 4.5 ps, cooled it to 1400 K in 9 ps and then to 100 K, and relaxed it. r²SCAN in our DFT code at 500 eV (PAW, Γ point, dipole correction) then relaxed it for up to 12 steps, towards 0.12 eV/Å. Atoms tagged 0 stayed where the potentials put them, and those tagged 2 moved as one body. The undoped stacks' and crystalline oxides' values were calculated beforehand in our DFT code, with the same PAW files. A threshold shift is the vacuum step of a blank, which is the same stack with a layer of HfO₂, less this stack's. The learned potential is poor for open 4f shells, so it melted Y in place of Dy, and only the DFT relaxation tells the two apart. There Dy is trivalent, with its 4f electrons held in the core, so their levels are left out of the gap.", "check_against_measurements": "This method missed its check: for six elements, differences between mean shifts were 0.32 V off, where 0.25 was allowed and predicting no change gives 0.44. That supports a large change's direction, and not its size. The other quantities are unchecked. Measured with Dy alone, in other stacks: about −0.25 V from a 1 nm cap, of which an unknown share reached the interface (Van Elshocht et al., Journal of Vacuum Science and Technology B 27, 209, 2009). No measured shift was compared for Sn.", "limits": "There is no silicon channel, gate metal or fixed charge, and the layer was put at the interface by hand. The potentials have no explicit long-range electrostatics. PET-MAD's energies favour large dipoles more than r²SCAN's do, so it probably exaggerates differences between layers. The slab's free faces can set its gap. The melt's height is fixed by an assumed volume for each oxide, which the added thickness mostly repeats.", "note": "This is one small glass. Its step scatters from glass to glass by 0.6 to 1.2 V, depending on the layer, so only the mean of many is a prediction. A state's shares are as our DFT code divides it among the atoms, and another division would give other shares.", "caution": "Some of these results are doubtful; see the notes after them.", "zero_of_the_shifts": "The blank only adds HfO₂ to HfO₂, which should shift nothing, yet its vacuum step lies 0.26 ± 0.05 V from that of the stack with no layer, for an unknown cause. So the zero of these shifts is unsure by about that much, and those from the blank were mostly more negative than the measured ones. This layer's mean shift is negative from the blank and positive from the stack with no layer, so the calculation doesn't show which way it moves a threshold.", "threshold_shift_of_all_cells_V": {"mean": -0.245, "standard_error": 0.073, "cells": 123, "mean_from_the_stack_with_no_layer": 0.01}, "r2SCAN": {"vacuum_step_hafnia_less_silica_eV": -1.076, "slab_gap_eV": 4.164, "highest_filled_state_shares": {"O": 0.95, "Si": 0.01, "Hf": 0.02, "Dy": 0.02, "Sn": 0.0}, "lowest_empty_state_shares": {"O": 0.62, "Si": 0.07, "Hf": 0.05, "Dy": 0.08, "Sn": 0.18}, "threshold_shift_V": -0.614, "largest_force_left_eV_per_angstrom": 0.069, "dopants": {"Dy": {"effective_coordination_number": 5.31, "oxygen_bond_angstrom": 2.27, "share_of_its_oxygens_on_Si": 0.5, "share_of_its_oxygens_on_Hf": 0.63}, "Sn": {"effective_coordination_number": 4.8, "oxygen_bond_angstrom": 1.996, "share_of_its_oxygens_on_Si": 0.7, "share_of_its_oxygens_on_Hf": 0.2}}, "Si_O_Si_bridges": 36, "oxygens_on_one_Si": 24, "O_O_bonds": 0}, "structure_from_the_learned_potentials": {"cell_angstrom": [10.5, 10.5, 29.0], "elements": "O O O O O O O O O Si O O Si Si O Si Si Si O O O O O O O Si O O O O O Si O O O O O O O O O O Si Si Si O Si O O O Si O O O Si Si O O Si Si Si O Si O Si Si O O Si O Si Si O Hf O O O O O O O Hf Hf O O O Hf Hf O Hf O O O Hf Hf O Hf O O O Hf O O O O O O Hf O O O O Hf O O Hf O Hf Hf O O O O Hf O Hf O O O O O Hf O Hf Hf O Hf Hf O Hf O Hf O O Dy O O O O Dy Dy O O O O O O Sn O Sn Dy Dy O O Dy", "tags": "100100010010101110101101110110001101111000110010000000101110111110110000222121121221112121122211111112121211212221111122122112111222221221222122111111111111111111111", "positions_angstrom": [[2.429, 2.04, 10.293], [7.977, 2.748, 6.737], [0.426, 9.484, 7.32], [8.514, 8.47, 12.083], [2.584, 2.646, 5.61], [4.185, 0.449, 6.071], [9.515, 9.741, 5.133], [1.561, 5.722, 9.75], [2.039, 4.202, 7.636], [7.746, 1.691, 7.933], [8.283, 4.098, 14.412], [6.371, 1.012, 7.476], [2.472, 0.761, 9.326], [0.568, 9.525, 5.693], [7.847, 6.903, 15.561], [5.472, 5.6, 9.459], [0.095, 6.199, 10.499], [9.56, 9.828, 8.107], [4.063, 7.87, 10.043], [1.297, 8.131, 5.196], [9.097, 6.314, 9.756], [3.863, 0.042, 9.657], [8.597, 4.931, 5.496], [9.336, 9.298, 9.604], [7.654, 2.245, 9.457], [2.386, 2.17, 11.936], [0.085, 3.268, 6.108], [7.939, 3.635, 11.819], [6.522, 6.808, 9.712], [8.351, 9.051, 7.352], [9.152, 0.88, 7.937], [5.559, 10.349, 6.729], [8.217, 9.447, 14.388], [0.065, 5.365, 11.812], [2.138, 6.81, 7.372], [1.279, 10.223, 9.774], [9.212, 7.921, 17.713], [5.668, 2.58, 11.11], [0.879, 2.44, 12.332], [9.245, 4.48, 8.08], [2.243, 1.184, 7.762], [7.773, 6.522, 7.447], [7.369, 4.493, 13.153], [1.439, 6.488, 14.612], [9.147, 3.828, 6.571], [1.614, 5.299, 5.313], [4.913, 3.772, 11.898], [8.038, 7.598, 5.11], [1.598, 0.23, 5.36], [6.657, 4.666, 8.707], [1.607, 3.85, 6.118], [4.051, 5.562, 8.63], [10.165, 6.702, 6.476], [6.602, 9.758, 5.589], [7.286, 2.327, 11.028], [1.216, 6.734, 6.036], [2.428, 7.541, 13.82], [6.815, 9.024, 16.901], [4.801, 9.23, 9.538], [2.69, 1.112, 6.193], [7.779, 7.717, 16.913], [1.57, 6.157, 16.209], [1.068, 9.308, 11.089], [6.208, 9.454, 10.328], [2.745, 0.512, 16.548], [8.066, 5.465, 8.627], [4.897, 5.156, 10.961], [7.79, 1.013, 11.807], [8.619, 6.443, 6.074], [5.19, 9.317, 7.961], [2.451, 5.576, 8.384], [8.099, 9.102, 5.74], [5.403, 4.024, 22.072], [3.933, 7.525, 23.46], [2.638, 2.278, 23.835], [2.07, 10.166, 15.359], [5.08, 9.274, 23.885], [9.126, 3.961, 18.019], [9.261, 5.861, 19.818], [7.932, 4.026, 21.882], [3.368, 3.495, 12.193], [6.52, 5.774, 22.363], [1.269, 2.278, 22.36], [3.017, 2.104, 16.253], [1.5, 5.766, 20.195], [4.215, 4.546, 16.927], [1.27, 9.276, 22.358], [9.096, 0.203, 13.043], [10.331, 2.274, 23.886], [2.668, 0.684, 19.791], [3.922, 5.542, 19.71], [2.638, 9.279, 23.832], [2.636, 5.781, 23.834], [3.933, 0.525, 23.462], [2.599, 3.938, 19.76], [3.811, 2.295, 19.255], [5.331, 9.385, 18.444], [4.294, 0.015, 16.937], [1.68, 4.147, 18.02], [6.712, 1.817, 15.924], [8.086, 7.411, 19.827], [2.683, 7.526, 21.875], [1.351, 9.515, 20.23], [5.078, 5.774, 23.885], [5.766, 4.129, 13.237], [7.887, 5.778, 23.839], [7.463, 2.294, 20.246], [7.764, 8.288, 10.32], [0.153, 4.027, 22.073], [6.667, 9.122, 20.056], [0.154, 7.527, 22.072], [10.331, 9.276, 23.885], [9.184, 7.526, 23.465], [7.547, 6.062, 12.813], [1.438, 2.265, 20.289], [5.25, 5.64, 18.255], [0.379, 3.494, 15.665], [0.092, 9.418, 18.611], [3.932, 4.024, 23.463], [7.933, 0.526, 21.881], [9.216, 9.146, 20.029], [7.889, 2.278, 23.84], [7.934, 7.525, 21.881], [2.224, 4.082, 16.066], [1.317, 7.73, 18.412], [6.52, 2.277, 22.365], [3.847, 9.49, 19.777], [4.356, 7.545, 18.218], [6.277, 0.676, 18.543], [2.683, 0.527, 21.876], [5.405, 0.527, 22.073], [9.186, 0.525, 23.464], [0.154, 0.526, 22.069], [1.268, 5.778, 22.359], [2.816, 7.469, 19.672], [5.08, 2.275, 23.89], [6.521, 9.276, 22.362], [7.921, 0.425, 19.663], [5.407, 7.525, 22.072], [9.183, 4.026, 23.467], [7.889, 9.279, 23.838], [7.942, 4.158, 19.619], [2.68, 4.027, 21.878], [10.33, 5.777, 23.888], [10.424, 3.869, 13.478], [2.547, 9.028, 11.768], [9.409, 1.594, 14.296], [3.056, 0.997, 12.802], [0.693, 7.721, 10.803], [8.8, 2.692, 16.149], [5.179, 2.388, 17.369], [6.681, 5.807, 20.25], [9.339, 0.526, 18.247], [6.396, 3.971, 18.332], [4.825, 9.456, 14.026], [1.917, 4.991, 14.078], [10.378, 6.79, 14.247], [8.56, 7.455, 13.803], [0.276, 9.999, 12.283], [2.954, 9.692, 13.639], [6.304, 10.323, 15.202], [2.937, 6.874, 11.541], [1.814, 0.259, 17.908], [7.016, 6.819, 18.045], [0.183, 5.741, 18.122]]}, "structure_after_r2SCAN": {"cell_angstrom": [10.5, 10.5, 29.0], "elements": "O O O O O O O O O Si O O Si Si O Si Si Si O O O O O O O Si O O O O O Si O O O O O O O O O O Si Si Si O Si O O O Si O O O Si Si O O Si Si Si O Si O Si Si O O Si O Si Si O Hf O O O O O O O Hf Hf O O O Hf Hf O Hf O O O Hf Hf O Hf O O O Hf O O O O O O Hf O O O O Hf O O Hf O Hf Hf O O O O Hf O Hf O O O O O Hf O Hf Hf O Hf Hf O Hf O Hf O O Dy O O O O Dy Dy O O O O O O Sn O Sn Dy Dy O O Dy", "tags": "100100010010101110101101110110001101111000110010000000101110111110110000222121121221112121122211111112121211212221111122122112111222221221222122111111111111111111111", "positions_angstrom": [[2.34, 2.107, 10.257], [7.977, 2.748, 6.737], [0.426, 9.484, 7.32], [8.4, 8.619, 12.027], [2.584, 2.646, 5.61], [4.185, 0.449, 6.071], [9.515, 9.741, 5.133], [1.552, 5.767, 9.745], [2.039, 4.202, 7.636], [7.746, 1.691, 7.933], [8.128, 4.295, 14.333], [6.371, 1.012, 7.476], [2.436, 0.803, 9.328], [0.568, 9.525, 5.693], [7.369, 7.205, 15.422], [5.465, 5.611, 9.446], [0.071, 6.239, 10.477], [9.56, 9.828, 8.107], [4.022, 7.928, 10.035], [1.297, 8.131, 5.196], [9.074, 6.352, 9.724], [3.837, 0.1, 9.648], [8.597, 4.931, 5.496], [9.331, 9.312, 9.606], [7.609, 2.251, 9.456], [2.274, 2.268, 11.895], [0.085, 3.268, 6.108], [7.792, 3.755, 11.752], [6.472, 6.846, 9.675], [8.351, 9.051, 7.352], [9.152, 0.88, 7.937], [5.559, 10.349, 6.729], [8.052, 9.644, 14.314], [-0.025, 5.401, 11.777], [2.138, 6.81, 7.372], [1.226, 10.277, 9.754], [8.778, 8.343, 17.468], [5.551, 2.621, 11.086], [0.76, 2.464, 12.324], [9.245, 4.48, 8.08], [2.243, 1.184, 7.762], [7.773, 6.522, 7.447], [7.21, 4.636, 13.074], [1.136, 6.754, 14.513], [9.147, 3.828, 6.571], [1.614, 5.299, 5.313], [4.795, 3.828, 11.86], [8.038, 7.598, 5.11], [1.598, 0.23, 5.36], [6.657, 4.666, 8.707], [1.607, 3.85, 6.118], [4.051, 5.562, 8.63], [10.165, 6.702, 6.476], [6.602, 9.758, 5.589], [7.176, 2.401, 11.005], [1.216, 6.734, 6.036], [2.226, 7.741, 13.779], [6.404, 9.467, 16.698], [4.766, 9.282, 9.532], [2.69, 1.112, 6.193], [7.331, 8.128, 16.717], [1.158, 6.478, 16.114], [1.007, 9.364, 11.069], [6.179, 9.508, 10.312], [2.32, 0.896, 16.361], [8.066, 5.465, 8.627], [4.873, 5.204, 10.941], [7.675, 1.122, 11.846], [8.619, 6.443, 6.074], [5.19, 9.317, 7.961], [2.451, 5.576, 8.384], [8.099, 9.102, 5.74], [4.845, 4.487, 21.868], [3.375, 7.988, 23.256], [2.079, 2.741, 23.63], [1.718, 10.501, 15.165], [4.522, 9.738, 23.681], [8.725, 4.406, 17.867], [8.765, 6.343, 19.657], [7.374, 4.489, 21.678], [3.233, 3.618, 12.132], [5.961, 6.238, 22.159], [0.71, 2.741, 22.156], [2.662, 2.471, 16.064], [0.999, 6.224, 19.98], [3.776, 4.915, 16.849], [0.712, 9.74, 22.153], [9.053, 0.33, 13.013], [9.773, 2.738, 23.682], [2.153, 1.122, 19.588], [3.443, 5.979, 19.57], [2.08, 9.742, 23.628], [2.078, 6.244, 23.629], [3.375, 0.988, 23.258], [2.16, 4.35, 19.582], [3.341, 2.712, 19.085], [4.839, 9.788, 18.239], [3.827, 0.406, 16.826], [1.193, 4.539, 17.899], [6.407, 2.16, 15.838], [7.584, 7.881, 19.646], [2.125, 7.99, 21.671], [0.786, 10.03, 20.015], [4.52, 6.237, 23.681], [5.631, 4.193, 13.205], [7.329, 6.24, 23.635], [7.105, 2.742, 20.007], [7.714, 8.322, 10.264], [-0.405, 4.49, 21.869], [6.155, 9.558, 19.88], [-0.404, 7.99, 21.868], [9.773, 9.739, 23.681], [8.626, 7.989, 23.261], [7.324, 6.21, 12.697], [0.943, 2.713, 20.091], [4.809, 6.063, 18.148], [0.079, 3.662, 15.589], [-0.389, 9.871, 18.36], [3.374, 4.487, 23.259], [7.375, 0.989, 21.676], [8.71, 9.617, 19.766], [7.331, 2.741, 23.636], [7.376, 7.988, 21.677], [1.857, 4.414, 16.006], [0.868, 8.212, 18.215], [5.962, 2.74, 22.161], [3.33, 9.915, 19.563], [3.888, 7.949, 18.044], [5.774, 1.099, 18.411], [2.124, 0.99, 21.672], [4.847, 0.99, 21.869], [8.627, 0.988, 23.26], [-0.404, 0.989, 21.865], [0.71, 6.241, 22.155], [2.344, 7.896, 19.48], [4.521, 2.738, 23.686], [5.963, 9.739, 22.158], [7.439, 0.871, 19.447], [4.849, 7.988, 21.868], [8.625, 4.489, 23.262], [7.33, 9.742, 23.634], [7.5, 4.616, 19.424], [2.122, 4.49, 21.674], [9.772, 6.24, 23.683], [10.222, 3.917, 13.426], [2.504, 9.124, 11.713], [9.168, 1.735, 14.281], [3.016, 1.118, 12.729], [0.67, 7.759, 10.797], [8.554, 2.879, 16.183], [4.794, 2.759, 17.194], [6.162, 6.26, 20.042], [8.833, 1.004, 17.952], [5.96, 4.391, 18.169], [4.621, 9.629, 14.05], [1.616, 5.235, 14.032], [10.121, 7.125, 14.086], [8.267, 7.63, 13.731], [0.242, 10.054, 12.285], [2.765, 9.845, 13.601], [6.176, 10.721, 14.922], [2.879, 6.982, 11.54], [1.312, 0.719, 17.676], [6.541, 7.285, 17.87], [-0.254, 6.182, 18.0]]}, "notes_on_the_results": {"known_limit": "Where our DFT code holds a lanthanide's 4f shell in the core, it uses pslibrary's PAW files with an added f projector. That projector was set by agreement with VASP, so a repeat in VASP isn't wholly independent. "}, "run_times": ["melt and quench of 2 cells with the learned potential PET-MAD, 64 runs (165 atoms): 2,145 to 5,283 s each on 4 vCPUs (AMD EPYC, Intel Xeon).", "r²SCAN relaxation in our DFT code, 126 runs (165 atoms): 118 to 1,327 s each on 16 vCPUs (AMD EPYC, Intel Xeon).", "HSE06 single point in our DFT code, 4 runs (165 atoms): 868 to 1,175 s each on 16 vCPUs (AMD EPYC, Intel Xeon)."]}